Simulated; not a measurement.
{"film": "amorphous In–Nb oxide (In:Nb = 5:1)", "defect": "an oxygen vacancy", "series": "Oxygen vacancies in amorphous In–Nb oxide (In:Nb = 5:1), from site to site", "method": "Plane-wave PAW DFT in our DFT code, at the one k-point (¼, ¼, ¼) and at the film's own fixed lattice. r²SCAN found the structures, with the middle of a smooth cutoff at 330 eV in the searches and then at 540 eV. HSE06, DD-PBE0 and HISS are single points at those structures, at 510 eV. DD-PBE0 has 1/ε∞ = 0.242 of exact exchange, by the film's calculated ε∞, and HISS is a double range-separated hybrid. An even number of electrons was relaxed without spin, and then tested for a lower magnetic state in r²SCAN, but in the hybrids' single points only at saddles with a narrow gap, and where Nb has about a fifth or more of r²SCAN's highest filled level. \"HSE06, relaxed\" is no single point, but has each structure converged again in HSE06. At each charge DFT relaxed starting structures about the site, and for a full shell that stayed there a learned potential proposed more. The lowest form at the site was taken, which needn't be the lowest in the cell. Where hops were searched, it then settled, step by step, into any lower minimum that it reaches with its electrons kept, either over less than 0.2 eV or, if that minimum is no hop away, by a way no higher than its lowest hop. Values are for the settled form unless they say otherwise. No search was made for single electrons on one or two Nb ions, which r²SCAN may not hold. A vacancy lies at that O site of the perfect film which is left over when all O are matched to those by the least movement, so it can move while trapped electrons stay on some of the same metals. An ionised one often settles at another site, and its main level then includes that move. Annealing, which wasn't done, would let an ionised one find lower sites and the glass close up further about it, and so raise its levels. Where no other start held two electrons, some moved metals or an O by 1 to 3 Å to make room for them, and how fast such a form arises is unknown. A formation energy has the Fermi level at the conduction edge, counts O from ½O₂ and H from ½H₂ at rest, and has Kumagai and Oba's correction for a charge's images. A level (q/q′) is the Fermi level at which those charges tie. Levels are counted from the same method's conduction edge in the perfect cell, with its atoms at rest, so a negative one is in the gap and a positive one in the band. That edge is at Γ, from a 2×2×2 mesh. Electrons that spread over more than a quarter of the atoms are the band's, and give no value. Atoms' shares and charges, lengths and harmonic wavenumbers are r²SCAN's. A free energy adds the ideal gas and three modes for each atom that comes or goes, and no other change in the film's vibrations or edges. To see whether the glass itself had relaxed, each full shell's form was undone, with any missing O put back in the best of up to 25 holes. A form one hop away wasn't, and may include such a gain. It's the end of one of the lowest few hops, and others may end lower. A metal counts as bonded to O and to H within 2.65 and 2.45 Å for In and 2.65 and 2.35 Å for Nb. A bond to O is broken or made if it passes that by 0.15 Å on both sides. Coordinates are in Å from the O, the vacant site, the H or the middle of two H.", "film's_making": "The film is modelled by 6 cubic and periodic cells of 160 atoms, with no surface and no hydrogen of their own. They're fully oxidised (In at +3, Nb at +5), so no cation dopes them, and they have no carriers. A learned potential cooled each from a melt, at 30 K/ps from 1,900 to 700 K, at no pressure. Its cations began mixed at random, and cells so small can't show whether they would separate. r²SCAN relaxed the cells to zero pressure, though a cube keeps a shear stress, mostly of 1 to 2 GPa, and aged them: it put a vacancy (neutral, and +2) or a proton at each O, or a hydride beside each metal atom, relaxed, undid that and relaxed again, and kept forms that were over 0.04 eV lower with no O–O or metal–metal bond. A wider search can still find lower ones. A sputtered or ALD film isn't made so, and its structure may differ.", "known_errors": "A random sample of defects was repeated, across some tens of amorphous oxides of In or Sn with various other cations. At the same structures, 34 r²SCAN levels differed in VASP by 0.03 eV, and 70 formation energies by 0.05 (root mean squares; 2 and 4% of the gap). From each method's conduction edge, 136 levels lay on average 0.53 eV higher in r²SCAN than in the RPA with G₀W₀'s edge, and 0.38 higher in HSE06 (20 and 14% of G₀W₀'s gap). DD-PBE0's and HISS's differed from the RPA's by 2 and 4% of it (root mean squares), though their gaps are 19 and 23% wider. None of those was a one-electron level, or that of a hydroxyl's own search. The following tests are of the same methods in amorphous In–Ga–Zn oxides, and not in this film. At 34 sites r²SCAN's search was repeated with twice the effort and another seed. Of their 60 forms, 49 kept their energy within 0.05 eV. Seven came out lower, by up to 0.4 eV (about 30% of r²SCAN's gap), and four higher, by up to 0.75. Forms in five compositions were relaxed again in cells eight times as large, in r²SCAN at the lower cutoff and with no new search. Some bare vacancies then gave their electrons to the band, and fell by 0.4 to 1.5 eV (30% of r²SCAN's gap or more), so the small cell can hold forms that a film wouldn't. They were all three neutral ones whose filled level lay within 0.3 eV of the conduction edge, three of 13 from there to 0.7, and seven of nine at +1 within 0.6, but none of 13 deeper forms. With electrons kept at the defect, 39 levels moved by 0.05 eV (root mean square; 4% of that gap), and 81 formation energies by 0.06, but 20 others, in which more than five atoms move over 0.5 Å, by 0.18 (15%). Where the ionised vacancy barely stays at its site, how far it settles depends on the search. ", "lab_check": "Nothing that this method gives for defects in this film has been checked against measurements. Against six measured amorphous oxides with Sn or Mg, HSE06's gaps were on average 31% too narrow, and HISS's and DD-PBE0's 12 and 15% off (root mean squares). What follows is of the same method in oxides of In, Ga and Zn alone. We found no measured thermodynamic level or formation energy of this defect in an amorphous film, so those and their trends with composition are unchecked. In crystalline ZnO, each method makes the vacancy deep, with no stable +1 charge, as is observed. Its filled level's depth there was 32% (1.0 eV) less than its absorption peak's energy in HSE06, which misses our bar of 0.8 eV, and 9 to 11% less in DD-PBE0 and HISS. With no bar set, 53 neutral vacancies' filled levels in amorphous InGaZnO₄ were compared with the mean optical depths of states in two sorts of transistor, which were put down to vacancies only by comparison with DFT. On average HSE06's were 17 and 31% too shallow, DD-PBE0's 36 and 13% too deep, and HISS's within 15%. HSE06's gap of amorphous InGaZnO₄ is 21% under measured ones, and DD-PBE0's and HISS's are 8 to 9% over.", "cell": {"atoms": "In50 Nb10 O100", "side_Å": 12.96, "film's_density_g/cm³": 6.45}, "site": "cell 6, site 133 (Nb2), an O that was chosen at random, apart from its cell's others", "that_O_in_the_perfect_film": {"its_metals_(and_how_many_O_each_has)": "Nb at 1.99 Å (6 O), Nb at 1.99 Å (5 O)", "Bader_charge_e": -1.27, "electron's_potential_energy_over_the_mean_at_O_eV": -0.32, "atoms_within_3.5_Å_xyz": "O 0.00 0.00 0.00; Nb -1.01 -0.92 -1.45; Nb -0.71 1.19 1.43; O -1.46 -0.56 2.08; O 0.75 2.38 0.76; O -0.46 0.84 -2.51; In 0.72 2.23 -1.34; O 0.85 -1.84 -1.83; O -1.64 -2.30 -0.30; In -0.59 -2.48 1.61; O -2.75 -0.08 -1.33; In 2.65 -0.86 -1.39; O -2.21 2.02 0.96; O 2.51 1.15 -1.69"}, "cell's_gap_eV": {"r²SCAN": 1.73, "HSE06": 2.69, "DD-PBE0": 3.32, "HISS": 3.58, "HSE06, relaxed": 2.77}, "calculated_static_permittivity_in_the_correction": 19.2, "charges": [{"charge": "+2", "starting_structures": "21, of which 9 went to another place or bonding", "film's_change": {"furthest_move": "O by 2.10 Å", "move_over_0.5_Å": "12 O, 1 Nb and 3 In", "bonds_broken": "10 In–O", "bonds_made": "7 In–O and 5 Nb–O"}, "atoms_within_3.5_Å_xyz": "O -1.06 -1.56 0.33; O -0.60 0.84 -1.65; Nb -1.12 -0.95 -1.41; O 0.70 2.39 0.87; O 0.68 -1.71 -1.90; In 0.87 2.30 -1.33; O -1.91 1.14 1.74; In 2.53 -0.99 -1.37; O 2.67 1.08 -1.44; O -2.98 -0.38 -1.37; In -0.19 -2.95 1.50; O 2.29 -2.45 0.21; Nb -0.85 2.60 1.99", "formation_energy_eV": {"r²SCAN": 2.58, "HSE06": 2.77, "DD-PBE0": 3.35, "HISS": 3.66, "HSE06, relaxed": 2.88}, "of_which_the_images'_correction_in_r²SCAN_eV": 0.2}, {"charge": "+1", "starting_structures": "4, of which 3 gave electrons to the conduction band", "trapped_electrons": {"of_the_highest_filled_level": "In with 4 O has 39% (and gains 0.54 e)"}, "film's_change": {"furthest_move": "O by 2.13 Å", "move_over_0.5_Å": "7 O, 1 Nb and 1 In", "bonds_broken": "7 In–O", "bonds_made": "3 In–O and 3 Nb–O"}, "trapped_electrons'_Kohn–Sham_level_eV": {"r²SCAN": -0.49, "HSE06": -0.92, "DD-PBE0": -1.54, "HISS": -1.41}, "formation_energy_eV": {"r²SCAN": 4.09, "HSE06": 4.15, "DD-PBE0": 4.44, "HISS": 4.79}, "of_which_the_images'_correction_in_r²SCAN_eV": 0.06}, {"charge": "0", "starting_structures": "36, of which 20 gave electrons to the conduction band", "trapped_electrons": {"of_the_highest_filled_level": "In with 3 O has 26% (and gains 0.73 e), In with 4 O has 16% (and gains 0.39 e)", "closest_of_those_metals": "In–In at 2.88 Å, against 3.88 in the perfect film"}, "film's_change": {"furthest_move": "O by 2.35 Å", "move_over_0.5_Å": "13 O, 1 Nb and 3 In", "bonds_broken": "11 In–O", "bonds_made": "5 In–O and 5 Nb–O"}, "atoms_within_3.5_Å_xyz": "O -0.65 0.85 -1.43; Nb -1.16 -0.99 -1.40; O 0.73 -1.55 -1.81; O -1.30 -2.26 -0.01; In 0.81 2.32 -1.28; O 0.78 2.54 0.88; O -1.96 1.46 1.49; In 2.64 -0.93 -1.34; In -0.90 -1.95 2.27; O 2.67 1.13 -1.40; O -2.99 -0.33 -1.23; Nb -0.82 2.76 1.95", "trapped_electrons'_Kohn–Sham_level_eV": {"r²SCAN": -1.15, "HSE06": -1.72, "DD-PBE0": -2.35, "HISS": -2.23, "HSE06, relaxed": -1.78}, "formation_energy_eV": {"r²SCAN": 2.81, "HSE06": 2.86, "DD-PBE0": 2.84, "HISS": 3.28, "HSE06, relaxed": 2.87}}], "level_(+2/0)_from_the_conduction_edge_eV": {"r²SCAN": 0.12, "HSE06": 0.05, "DD-PBE0": -0.25, "HISS": -0.19, "HSE06, relaxed": 0.0}, "stable_charge_at_the_conduction_edge,_before_any_hop": {"r²SCAN": "+2", "HSE06": "+2", "DD-PBE0": "0", "HISS": "0", "HSE06, relaxed": "0"}, "those_methods_agree_on_it": false, "levels_with_every_charge_at_the_chosen_site_eV": {"(+2/+1)": {"r²SCAN": 1.51, "HSE06": 1.38, "DD-PBE0": 1.09, "HISS": 1.12}, "(+1/0)": {"r²SCAN": -1.27, "HSE06": -1.29, "DD-PBE0": -1.6, "HISS": -1.5}}, "correlation_energy_U_there,_the_second_electron's_level_less_the_first's_eV": {"r²SCAN": -2.78, "HSE06": -2.67, "DD-PBE0": -2.69, "HISS": -2.63}, "notes": ["At charge +2, the film doesn't go back once the defect is undone, but in r²SCAN stays 0.42 eV over where it began.", "At charge +1, in relaxed HSE06, the electrons lie in the conduction band, so there is no value.", "At charge +1, in r²SCAN, the highest filled level lies over the conduction edge or within 0.6 eV of it, so in a larger cell the band may take its electrons.", "At charge +1, the program warns of gap_may_close in relaxed HSE06.", "At charge +1, relaxing in HSE06 led to another structure, with a move of 1.6 Å, so that has no value.", "At charge 0, the film doesn't go back once the defect is undone, but in r²SCAN stays 0.20 eV over where it began."], "note_on_the_runs": "A run of rough relaxations has up to four, with the time of all and the steps of the longest.", "run_times": ["rough r²SCAN relaxations of a search, in our DFT code, 49 runs (159 to 160 atoms): 78 to 3,557 s each on 4 vCPUs (AMD EPYC, AMD EPYC 9755, Intel Xeon).", "relaxations with a learned potential, and not DFT, 2 runs (159 atoms): 6 to 7 s each on one shared H100.", "r²SCAN relaxation and single point, in our DFT code, 6 runs (159 to 160 atoms): 248 to 681 s each on 8 vCPUs (AMD EPYC, AMD EPYC 9755, Intel Xeon).", "single points in HSE06, DD-PBE0, HISS, with the search for lower states, in our DFT code, 4 runs (159 to 160 atoms): 45 to 147 s each on one H100.", "HSE06 relaxation and single point, in our DFT code, 4 runs (159 to 160 atoms): 23 to 65 s each on one H100.", "the molecule O₂ in each method, in our DFT code (2 atoms): 290 s on 8 vCPUs (AMD EPYC).", "r²SCAN force constants by finite differences, in our DFT code (160 atoms): 257 s on 8 vCPUs (AMD EPYC 9755).", "single points in r²SCAN, HSE06, DD-PBE0, HISS, with the search for lower states, in our DFT code (160 atoms): 151 s on one H100.", "single points in HSE06, with the search for lower states, in our DFT code (160 atoms): 45 s on one H100."]}